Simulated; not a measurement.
{"formula": "Ba3ScMo2O9", "space_group": "Cm", "property": "effective masses", "method": {"name": "r²SCAN+U without spin–orbit coupling or phonons, as the bare bands' conductivity masses, averaged over each edge's carriers at 300 K", "program": "The DFT code and BoltzTraP2 26.3.1"}, "notes": ["A carrier's mass is the harmonic mean over directions.", "The distance to the next band is the least at one k-point, among the states within 0.1 eV of the edge.", "The moments are held in their order, which a real crystal may have lost at 300 K. Another order, even of nearly the same energy, can halve or double a heavy mass.", "Values are capped at 50 mₑ. A heavier mass is only rough, and the interpolation's noise can make it far too light.", "These masses can depend strongly on the U, and with the same U two codes differed by a quarter in one of our tests. Real carriers in such a crystal may hop as small polarons, which are left out.", "The remaining notes are on the crystal's structure and ground state.", "The gap in r²SCAN+U may be too narrow, but a U on Mo or W can also open a gap in a crystal that is really a metal.", "r²SCAN+U can choose the wrong magnetic order, or give one to a crystal that really has none.", "With a U, an order of the d orbitals can distort a crystal far more than it really does."], "caution": "Some of these results are doubtful; see the notes after them.", "structure": {"cell": {"a": 10.034, "b": 5.789, "c": 7.092, "beta": 90.03}, "sites": [["Ba", "2a", 0, 0, 0], ["Ba", "2a", 0.3306, 0, 0.6601], ["Ba", "2a", 0.6644, 0, 0.3325], ["Sc", "2a", 0.0009, 0, 0.4943], ["Mo", "2a", 0.3314, 0, 0.1648], ["Mo", "2a", 0.6648, 0, 0.8311], ["O", "2a", 0.1649, 0, 0.3297], ["O", "2a", 0.51, 0, 0.9935], ["O", "2a", 0.8202, 0, 0.676], ["O", "4b", 0.0809, 0.2576, 0.6723], ["O", "4b", 0.2501, 0.2488, 0.9956], ["O", "4b", 0.4104, 0.2441, 0.3261]], "relaxed_in": "r²SCAN+U (U = 2.7 eV on Mo)", "starting_structure": "a calculated one from the Alexandria database"}, "values": {"electron_mass_mₑ": 6.1, "electron_masses_by_direction_mₑ": {"along b": 4.0, "at 2° from c": 5.1, "at 2° from the normal to the bc plane": 22}, "electron_density_of_states_mass_mₑ": 5.3, "effective_density_of_conduction_states_at_300_K_per_cm3": 3.1e+20, "distance_to_the_next_conduction_band_of_its_spin_eV": 0.02, "hole_mass_mₑ": 1.8, "hole_masses_by_direction_mₑ": {"along b": 0.68, "along c": 5.7, "along a": "over 50"}, "hole_density_of_states_mass_mₑ": 3.5, "effective_density_of_valence_states_at_300_K_per_cm3": 1.7e+20, "distance_to_the_next_valence_band_of_its_spin_eV": 0.13}, "ground_state": {"method": "r²SCAN+U", "program": "dft", "energy_above_hull_meV_per_atom": 0, "magnetic_order": "antiferromagnetic"}, "notes_on_the_results": {"notes": ["Holes: 0.68 mₑ along b, 5.73 along c and 190 along a, with a harmonic mean of 1.81. Their density-of-states mass, with all bands and valleys, is 3.52 mₑ. At the edge's own wavevector, the next band of its spin lies 0.41 eV lower. Among the states within 0.1 eV of the edge, that vertical distance falls to about 0.13 eV.", "The magnetic cell is twice as large as the crystal's primitive cell. That folds the bands, so the next band can be the same one, brought from another wavevector.", "The remaining notes are on the crystal's structure and ground state.", "The crystal's relaxation began in space group P-3m1 with 15 atoms in the primitive cell, and didn't keep that symmetry."], "on_the_method": {"known_error": "We have no test on magnets or on bands as narrow as its electrons', whose masses depend strongly on the functional and the U, and whose real carriers often hop as small polarons."}}, "run_times": {"this_property": ["r²SCAN+U single point with band energies, 5 runs (30 atoms, 96 k-points, spin-polarised): from 1.8 min (bands at 39 k-points) to 6.8 min (bands at 273 k-points) on 16 vCPUs, summing to 23 min.", "BoltzTraP2, band interpolation and Boltzmann transport (30 atoms, 12 bands, 533 irreducible k-points): 5 s on 4 vCPUs (AMD EPYC).", "Together these used 6.2 vCPU-hours."]}}